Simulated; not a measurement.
{"formula": "WMoSeS3", "space_group": "P3m1", "property": "band gap under pressure", "method": {"name": "r²SCAN+rVV10, from cells of slightly less and more volume with the shape and atoms relaxed, at 0 K", "program": "dft", "known_error": "In our tests of r²SCAN on nine mostly stiff crystals without moments, the gap's dE/d ln V was on average 1.0 eV from the measured one and its dE/dP 7 meV per GPa, though a soft crystal's error per GPa can be many times that."}, "notes": ["Its molecules, chains or layers are only weakly bound to one another, so the modulus, and any slope per GPa, is rough.", "The slopes leave out spin–orbit coupling, which can change them.", "The remaining notes are on the crystal's structure and ground state.", "With spin–orbit coupling a gap in r²SCAN+rVV10 is usually too narrow, so it needn't be nearer the real one than the gap without."], "caution": "Some of these results are doubtful; see the notes after them.", "structure": {"cell": {"a": 3.203, "c": 25.254}, "sites": [["W", "1a", 0, 0, 0], ["W", "1b", "1/3", "2/3", 0.2549], ["Mo", "1a", 0, 0, 0.5091], ["Mo", "1b", "1/3", "2/3", 0.7543], ["Se", "1a", 0, 0, 0.1876], ["Se", "1a", 0, 0, 0.3223], ["S", "1a", 0, 0, 0.693], ["S", "1a", 0, 0, 0.8155], ["S", "1b", "1/3", "2/3", 0.0614], ["S", "1b", "1/3", "2/3", 0.4478], ["S", "1b", "1/3", "2/3", 0.5703], ["S", "1b", "1/3", "2/3", 0.9386]], "relaxed_in": "r²SCAN+rVV10", "starting_structure": "a calculated one from the Alexandria database"}, "values": {"gap_slope_with_pressure_meV_per_GPa": null, "gap_slope_with_log_volume_eV": null, "least_direct_gap_slope_with_log_volume_eV": -1.98, "hydrostatic_bulk_modulus_GPa": 40.6}, "ground_state": {"method": "r²SCAN+rVV10", "program": "dft", "energy_above_hull_meV_per_atom": 26, "band_gap_eV": 0.78, "band_gap_with_spin_orbit_eV": 0.57, "magnetic_order": "none"}, "notes_on_the_results": {"notes": ["With 2% less and more volume (steps of 0.02 in ln V), and the shape and atoms relaxed, the pressure changes by +0.93 and −0.70 GPa, which is a bulk modulus of 40.6 GPa. Each 1% of volume changes a by 0.11% and c by 0.79%.", "The r²SCAN+rVV10 gap changes by −26 meV when squeezed and by −19 meV when stretched. Those make no single slope, as the top of the valence bands moves to another k-point when stretched. The squeezed side alone gives a dE/d ln V of 1.28 eV and the stretched side −0.94, and neither counts as a result.", "The least direct gap changes by +40 meV when squeezed and by −40 meV when stretched, so its dE/d ln V is −1.98 eV and its dE/dP is 48.8 meV per GPa.", "The remaining notes are on the crystal's structure and ground state.", "The crystal's relaxation moved far from the starting structure.", "At its size, the gap in r²SCAN+rVV10 is typically 20 to 40% too narrow, by our tests, and can be under half the real one."]}, "run_times": {"this_property": ["r²SCAN+rVV10 relaxation in a fixed cell, 5 runs (12 atoms, 225 k-points): from 9 s (2 steps) to 22 s (5 steps) on 16 vCPUs, summing to 63 s.", "r²SCAN+rVV10 single point with band energies, 3 runs (12 atoms, 144 k-points, bands at 27 k-points): 43 to 44 s each on 4 vCPUs (Intel Xeon), summing to 2.2 min.", "Together these used 26 vCPU-minutes."]}}